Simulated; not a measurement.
{"formula": "Bi2CuRuO6", "space_group": "P2_1/c", "property": "a calculation that gave no result", "of": {"calculation": "magnetocrystalline anisotropy", "settings": {"functional": "r2SCAN", "self-consistent": false}}, "method": {"name": "magnetocrystalline anisotropy, for the crystal as relaxed in r²SCAN+U (U = 3 eV on Cu)", "program": "dft"}, "notes": ["The remaining notes are on the crystal's structure and ground state.", "The ground state's two gaps alone don't show whether spin–orbit coupling has inverted the bands.", "With spin–orbit coupling a gap in r²SCAN+U is usually too narrow, unless the bands are inverted, so it needn't be nearer the real one than the gap without.", "The magnetic orders were compared without spin–orbit coupling, which is strong on Ru, and can change which is lowest.", "r²SCAN+U can choose the wrong magnetic order, or give one to a crystal that really has none."], "caution": "The crystal's structure or ground state is in some doubt; see the notes after the results.", "structure": {"cell": {"a": 5.493, "b": 6.131, "c": 9.166, "beta": 125.37}, "sites": [["Bi", "4e", 0.2412, 0.0633, 0.7486], ["Cu", "2a", 0, 0, 0], ["Ru", "2d", 0.5, 0, 0.5], ["O", "4e", 0.1488, 0.1505, 0.459], ["O", "4e", 0.2921, 0.7181, 0.4395], ["O", "4e", 0.3697, 0.0478, 0.2507]], "relaxed_in": "r²SCAN+U (U = 3 eV on Cu)", "starting_structure": "a calculated one from the Alexandria database"}, "ground_state": {"method": "r²SCAN+U", "program": "dft", "energy_above_hull_meV_per_atom": 78, "magnetic_order": "antiferromagnetic"}, "notes_on_the_results": {"notes": ["The anisotropy is not settled, since r²SCAN loses the gap that the crystal has in its ground state; and since the spins' response to spin–orbit coupling comes out unstable in second variation. The finest k-mesh has 144 points, with a smearing of 0.1 eV. An unstable response may be the method's fault, or the calculated collinear order may be no minimum.", "The remaining notes are on the crystal's structure and ground state.", "The crystal has moments on Ru, which has no U, and in our tests on such compounds so narrow a gap in r²SCAN+U was typically a seventh of HSE06's."]}, "run_times": {"this_calculation": ["r²SCAN single point with force-theorem magnetic anisotropy, stopped by an error, 3 runs (20 atoms, 60 k-points, spin-polarised): 60 s to 3.4 min each on 16 vCPUs, summing to 5.7 min.", "r²SCAN single point, 2 runs (20 atoms, spin-polarised): 40 s (60 k-points) and 87 s (144 k-points) on 16 vCPUs (AMD EPYC).", "pymatgen, Ewald sums of magnetic dipoles: 1 s on 4 vCPUs (AMD EPYC).", "Together these used 2.1 vCPU-hours."]}}